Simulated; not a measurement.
{"material": "amorphous Ge₃₅S₆₅", "family": "infrared chalcogenide glasses", "design": {"base": "S", "second": "Ge", "second_percent": 35, "third": null, "third_percent": 0, "fourth": null, "fourth_percent": 0}, "nominal_atomic_percent": {"Ge": 35.0, "S": 65.0}, "method": "One cell of this glass, which learned potentials quenched from the melt and DFT then relaxed. One cell's values scatter about the glass's. The melts were cooled under a load, which was chosen to bring six trial glasses near their measured densities. So fast a quench leaves more disorder than a real glass has, and the composition may really crystallise or unmix. VASP then calculated the cells in r²SCAN+rVV10 at one k-point, without spin. A cell counts as relaxed if no force is over 0.15 eV/Å. A learned potential proposes how the ions follow a strain or a field, and directions in which it slides are pinned. That can leave one cell's modulus a fifth too high. The moduli are Voigt's averages, an upper bound. Neighbours are counted within 0.4 Å of the sum of their covalent radii but not across four-membered rings, and their means are over the atoms. The mean bond length averages each kind of bond's median. The formation energy is from the elements' crystals and molecules, whose runs had their own cutoff and k-meshes, with no correction. The electrons' responses are plain r²SCAN's. The spectrum is of independent electrons on a finer mesh, with the empty bands raised by HSE06's shift. Tauc's line is fitted where α is 100,000 to 400,000 per cm. The index is at 1550 nm, from that spectrum alone. The index leaves out the defects' absorption, below the Tauc gap or under 0.25 eV in r²SCAN. A nearly gapless cell's index can be a fifth from the others'.", "check_against_measurements": {"summary": "Against measurements on chalcogenide films and glasses, this method's mean error, and its root-mean-square error in a change, were: density 3% low and 4% (32 cases, and 1 with no value); Young's modulus 14% low and 20% (32 cases); index 7% high and 11% (18 cases); dielectric constant κ 4% high and 24% (8 cases, and 2 with no value); Tauc gap 22% low and 29% (27 cases). Over amorphous materials of all sorts, they were 1% high and 2% for 50 bond lengths, and 1% high and 13% for 53 coordination numbers. Between like materials the Tauc gap did no better than predicting no change. There were too few cases to judge dielectric constant κ. No formation energy or thermal conductivity was compared.", "properties": {"density": {"bar": "met", "least_change_taken_as_resolved": "10%"}, "Young's modulus": {"bar": "missed, with an error in a change of 20%, against a bar of 13% and 44% for predicting no change", "least_change_taken_as_resolved": "22%"}, "refractive index": {"bar": "missed, with an error in a change of 11%, against a bar of 3.5% and 22% for predicting no change", "least_change_taken_as_resolved": "13%"}, "mean bond length": {"bar": "missed, with an error in a change of 2.7% among films, against a bar of 2% and 22% for predicting no change", "least_change_taken_as_resolved": "4%"}, "mean coordination number": {"bar": "missed, with an error in a change of 13% (15% among films), against a bar of 10% and 69% for predicting no change", "least_change_taken_as_resolved": "17%"}}, "failed": {"Tauc gap, between like materials": "an error in a change of 29%, against a bar of 9% and 24% for predicting no change"}}, "atoms_in_the_cell": {"Ge": 35, "S": 65}, "density_g_per_cm3": 2.812, "youngs_modulus_gpa": 16.84, "mean_coordination": 2.68, "mean_bond_length_angstrom": 2.242, "formation_energy_ev_per_atom": -0.286, "static_dielectric_constant": 7.162, "refractive_index": 2.141, "tauc_gap_ev": 2.445, "bulk_modulus_gpa": 11.009, "shear_modulus_gpa": 6.763, "electronic_dielectric_constant": 4.597, "hse06_gap_between_levels_at_gamma_ev": 2.026, "failures": [], "structure_from_the_learned_potential": {"cubic_cell_side_angstrom": 13.902, "positions_angstrom": {"Ge": [[3.961, 4.06, 8.635], [11.675, 9.119, 6.332], [7.84, 3.011, 3.535], [10.186, 6.199, 7.459], [5.434, 0.656, 2.699], [10.618, 13.885, 13.525], [6.122, 6.126, 13.9], [4.616, 8.542, 6.863], [0.536, 3.884, 12.307], [0.022, 0.454, 13.108], [11.189, 5.763, 3.987], [0.187, 3.054, 3.853], [1.472, 6.542, 12.907], [6.351, 5.701, 7.854], [9.13, 3.26, 6.433], [2.304, 0.411, 4.534], [8.167, 13.688, 4.677], [8.045, 12.962, 11.356], [6.05, 3.357, 0.754], [1.799, 10.128, 12.217], [1.703, 12.79, 7.569], [8.583, 6.702, 13.693], [3.35, 8.94, 4.295], [1.776, 3.358, 6.171], [9.809, 11.818, 7.048], [8.52, 10.071, 11.535], [3.249, 10.882, 9.112], [11.084, 8.43, 13.892], [12.854, 11.298, 13.812], [13.662, 8.442, 4.387], [11.611, 3.158, 0.643], [7.711, 13.385, 8.036], [3.568, 8.423, 0.792], [1.607, 1.572, 10.133], [10.11, 7.238, 10.736]], "S": [[11.647, 8.484, 11.762], [2.567, 10.375, 0.394], [2.589, 4.701, 12.267], [11.54, 6.629, 9.158], [1.981, 6.92, 1.114], [13.667, 2.427, 5.942], [1.265, 1.387, 2.826], [3.906, 13.149, 3.489], [6.663, 0.307, 6.262], [4.443, 9.026, 9.007], [0.184, 12.882, 0.884], [9.324, 5.547, 11.925], [12.098, 3.635, 2.984], [1.417, 9.713, 3.577], [3.087, 7.303, 5.787], [12.079, 0.383, 11.866], [4.564, 10.326, 5.557], [5.431, 3.886, 6.945], [9.637, 12.015, 4.822], [3.426, 11.284, 11.271], [1.963, 4.707, 7.913], [9.897, 13.871, 7.915], [7.27, 13.277, 2.672], [8.836, 9.083, 13.663], [3.249, 1.673, 6.126], [1.786, 4.554, 4.292], [13.298, 5.698, 12.836], [13.542, 7.966, 6.589], [11.248, 4.603, 6.342], [5.013, 5.755, 9.66], [7.809, 11.172, 7.824], [1.953, 0.429, 12.027], [10.399, 6.652, 1.154], [6.591, 7.533, 6.651], [1.174, 10.755, 8.345], [8.319, 8.425, 10.078], [0.101, 2.53, 0.188], [12.838, 9.326, 1.005], [13.269, 6.633, 3.243], [3.869, 12.767, 8.082], [4.797, 8.631, 2.605], [11.972, 9.915, 4.292], [13.713, 11.09, 11.76], [0.485, 0.471, 8.572], [5.333, 5.193, 1.858], [6.118, 4.272, 12.631], [1.814, 8.069, 11.34], [5.061, 7.893, 13.07], [9.767, 7.933, 6.144], [8.557, 0.559, 12.906], [3.761, 2.191, 9.845], [11.141, 1.05, 1.446], [11.533, 10.708, 7.865], [6.861, 0.286, 9.896], [9.822, 11.716, 10.785], [5.721, 2.459, 3.95], [10.697, 11.75, 0.236], [8.453, 5.189, 8.514], [1.024, 12.754, 5.456], [9.441, 1.64, 4.355], [6.724, 11.263, 12.003], [13.858, 3.067, 10.363], [8.21, 3.153, 1.355], [8.122, 4.733, 4.844], [4.927, 1.442, 0.656]]}}, "structure_relaxed_by_dft": {"cubic_cell_side_angstrom": 13.979, "positions_angstrom": {"Ge": [[3.912, 4.12, 8.661], [11.716, 9.019, 6.137], [7.888, 2.966, 3.663], [10.25, 6.256, 7.696], [5.39, 0.668, 2.838], [10.84, 13.835, 13.692], [6.231, 6.041, 0.041], [4.617, 8.58, 6.819], [0.553, 3.98, 12.335], [0.129, 0.514, 13.184], [11.269, 6.136, 3.528], [13.872, 3.164, 3.948], [1.504, 6.651, 12.944], [6.329, 5.768, 7.966], [9.077, 3.417, 6.646], [2.14, 0.553, 4.561], [8.149, 13.69, 4.755], [8.224, 12.958, 11.496], [6.086, 3.291, 0.821], [1.914, 10.241, 12.245], [1.606, 12.891, 7.548], [8.642, 6.756, 13.907], [3.397, 8.96, 4.209], [1.571, 3.451, 6.238], [9.947, 11.8, 7.006], [8.45, 10.016, 11.782], [3.198, 10.97, 9.034], [11.134, 8.893, 0.553], [13.235, 11.33, 13.938], [13.749, 8.403, 4.072], [11.658, 3.092, 0.584], [7.9, 13.389, 8.131], [3.743, 8.446, 0.675], [1.597, 1.612, 10.156], [10.201, 7.44, 11.031]], "S": [[11.61, 8.645, 12.195], [2.907, 10.471, 0.266], [2.61, 4.798, 12.253], [11.579, 6.784, 9.394], [2.126, 6.989, 1.058], [13.561, 2.429, 6.034], [1.06, 1.556, 2.893], [3.755, 13.322, 3.59], [6.696, 0.158, 6.409], [4.38, 9.099, 8.95], [0.41, 13.049, 0.866], [9.295, 5.675, 12.055], [11.94, 3.741, 2.951], [1.467, 9.777, 3.512], [3.159, 7.297, 5.685], [12.232, 0.372, 11.991], [4.607, 10.353, 5.493], [5.42, 3.963, 7.005], [9.584, 11.969, 4.797], [3.497, 11.383, 11.175], [1.898, 4.791, 7.979], [10.083, 13.855, 7.867], [7.138, 13.255, 2.804], [8.407, 9.044, 13.829], [3.119, 1.826, 6.119], [1.392, 4.755, 4.432], [13.398, 5.805, 12.864], [13.582, 7.828, 6.27], [11.193, 4.569, 6.689], [4.936, 5.811, 9.733], [8.01, 11.164, 7.954], [2.031, 0.504, 12.04], [10.536, 6.443, 1.138], [6.612, 7.582, 6.752], [1.107, 10.834, 8.298], [8.373, 8.483, 10.194], [0.186, 2.617, 0.147], [13.576, 9.373, 0.815], [13.426, 6.693, 2.734], [3.792, 12.858, 7.968], [4.901, 8.668, 2.548], [11.89, 9.671, 4.0], [13.963, 11.29, 11.81], [0.439, 0.509, 8.604], [5.346, 5.135, 1.886], [6.21, 4.159, 12.759], [1.911, 8.17, 11.384], [5.117, 7.717, 13.03], [9.738, 7.999, 6.375], [8.757, 0.422, 13.113], [3.744, 2.219, 9.82], [11.32, 1.01, 1.52], [11.798, 10.737, 7.566], [7.167, 0.312, 9.998], [9.923, 11.593, 11.054], [5.75, 2.446, 4.105], [11.042, 11.713, 0.374], [8.417, 5.21, 8.619], [0.883, 12.916, 5.446], [9.435, 1.538, 4.477], [6.73, 11.396, 12.064], [13.916, 3.093, 10.414], [8.224, 3.01, 1.467], [8.226, 4.779, 4.826], [4.896, 1.41, 0.779]]}}, "run_times": ["melt and quench on a learned NEP in LAMMPS, and an anneal on PET-MAD-S 1.6, 6 runs (100 atoms): 862 to 2,202 s each on 4 vCPUs (AMD EPYC, Intel Xeon).", "r²SCAN+rVV10 relaxation in VASP, 6 runs (100 atoms): 244 to 1,373 s each on 16 vCPUs (AMD EPYC, Intel Xeon).", "r²SCAN response to a field in VASP, 4 runs (100 atoms): 1,299 to 2,143 s each on 16 vCPUs (AMD EPYC, Intel Xeon).", "r²SCAN+rVV10 force constants in VASP, 4 runs (100 atoms): 427 to 1,240 s each on 16 vCPUs (AMD EPYC, Intel Xeon).", "r²SCAN+rVV10 elastic constants in VASP, 6 runs (100 atoms): 688 to 1,077 s each on 16 vCPUs (AMD EPYC, Intel Xeon).", "HSE06 levels in VASP, 4 runs (100 atoms): 141 to 526 s each on 16 vCPUs (AMD EPYC, Intel Xeon).", "r²SCAN optical spectrum in VASP, 4 runs (100 atoms): 365 to 1,320 s each on 16 vCPUs (AMD EPYC, Intel Xeon)."]}